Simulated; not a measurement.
{"material": "C2/m Ta₂Te₃(20-1) on Fm-3m Ni(110)", "family": "joints between two conductors", "design": {"substrate": "Ni", "film": "Ta2Te3", "fit": 1}, "method": "One abrupt interface between two stoichiometric slabs in vacuum, at 0 K, with the film strained to the substrate. Indices are on the axes of each space group's standard setting. Each crystal was relaxed beforehand in r²SCAN+rVV10 in VASP. The learned potential PET-MAD ranked its faces and endings, and with D3 chose the arrangement, and but for magnetic metals and some other magnets set the film's thinning and inner displacements and each slab's far face, which DFT holds as they are. r²SCAN+rVV10 in our DFT code (PAW, 480 eV, dipole correction) relaxed up to 6 Å on each side of the interface, and the same atoms of each slab alone, for up to three pairs of endings. The values are those of the pair with the highest work of separation less the cost of its two cuts, which is the potential's less what the bare slabs gain in DFT.", "check_against_measurements": {"summary": "The works were compared with published values for 30 pairs. The 6 pairs of solid elements, whose values rest on estimated surface energies, were 0.27 J/m² off (root mean square), but the 24 of a metal on a carbide, nitride or boride, mostly measured as liquid drops and then raised by 28% (the median by which the solid metals' calculated surface energies exceed their liquids' measured surface tensions), were 1.3 J/m² too high on average, and their differences hardly beat predicting none (1.15 against 1.26 J/m²). The work functions of 41 faces, nearly all of elements, were 0.31 eV off, and 0.11 eV too low on average. Works between other compounds, and the distance, are unchecked. About a fifth of the library was added after this comparison: most of its magnets, ordered alloys and semimetals, every crystal of over 24 atoms, and those with Pr, Nd or a noble gas.", "properties": {"work of separation": {"bar": "missed, with an error in a change of 1.18 J/m², against a bar of 0.45 and 1.44 for predicting no change", "least_change_taken_as_resolved": "1.45 J/m²"}, "contact potential": {"bar": "missed, with an error in a change of 0.41 eV, against a bar of 0.30 and 0.82 for predicting no change", "least_change_taken_as_resolved": "0.45 eV"}}}, "warnings": ["Nothing tests how far the two crystals would react in time, or whether this interface could be grown. Other faces, endings or oxygen contents can give very different values."], "substrate": {"formula": "Ni", "space_group": "Fm-3m", "lattice_lengths_A": [3.469, 3.469, 3.469], "face": "(110)", "cells_in_the_ending": 1, "outer_planes_before_relaxing": "Ni, Ni at 1.2 Å, Ni at 2.5 Å", "bare_work_function_eV": 4.33}, "film": {"formula": "Ta2Te3", "space_group": "C2/m", "lattice_lengths_A": [14.65, 3.519, 12.299], "face": "(20-1)", "cells_in_the_ending": 1, "outer_planes_before_relaxing": "Te, Te₂ at 0.8 Å, Ta at 1.9 Å, Ta at 2.3 Å", "on_the_relaxed_bare_face": "each element's outermost atom lies at a depth of 0.0 Å for Te and 2.0 Å for Ta", "note": "The lattice lengths are the unstrained crystal's, and the bare levels the strained film's.", "bare_work_function_eV": 4.78}, "fit": "2 cells of Ta₂Te₃(20-1) on 8 of Ni(110), with [010] along [001], in 68.1 Å² and 120 atoms; the film is strained by −1.4% and −4.5% in the plane and +2.9% along its normal", "values": {"work_of_separation_J_per_m2": 1.5, "shortest_distance_across_A": 2.45, "contact_potential_eV": 0.45}, "standard_errors": {}, "definitions": {"work_of_separation_J_per_m2": "The energy to part the interface into two relaxed slabs, with the film still strained.", "shortest_distance_across_A": "The shortest distance between an atom of the substrate and one of the film.", "contact_potential_eV": "The film's work function less the substrate's, on the bare faces that join."}, "search": ["the learned potential PET-MAD, with D3's dispersion, relaxed 32 placings, and has a work of separation of 2.05 J/m² for this one", "Ta₂Te₃ ends, before relaxing and in one cell of its face, in Te, Te₂ at 0.8 Å, Ta at 1.9 Å, Ta at 2.3 Å", "in the search, ferromagnetic Ni kept its bulk's structure throughout"], "other_endings": [], "bonding": "shortest distance across 2.45 Å (Te–Ni, the film's atom first); contacts within 1.17 times their covalent radii and 0.7 Å of both atoms' shortest: Te–Ni 23.5 per nm² at 2.45–3.06 Å", "structure": {"cell_A": [[0.0, 3.469, 0.0], [-19.624, 0.0, 0.0], [0.0, 0.0, 38.4]], "symbols": "Ni Ni Ni Ni Ni Ni Ni Ni Ni Ni Ni Ni Ni Ni Ni Ni Ni Ni Ni Ni Ni Ni Ni Ni Ni Ni Ni Ni Ni Ni Ni Ni Ni Ni Ni Ni Ni Ni Ni Ni Ni Ni Ni Ni Ni Ni Ni Ni Ni Ni Ni Ni Ni Ni Ni Ni Ni Ni Ni Ni Ni Ni Ni Ni Ni Ni Ni Ni Ni Ni Ni Ni Ni Ni Ni Ni Ni Ni Ni Ni Te Te Te Ta Ta Ta Ta Te Te Te Te Te Te Ta Ta Ta Ta Te Te Te Te Te Te Ta Ta Ta Ta Te Te Te Te Te Te Ta Ta Ta Ta Te Te Te", "substrate_atoms": 80, "positions_from_the_learned_potential_A": [[-15.94, 1.73, 6.64], [-17.17, 0.0, 7.87], [-15.94, 1.73, 9.09], [-17.17, 3.47, 10.32], [-15.94, 1.73, 11.55], [-17.17, 0.0, 12.77], [-15.94, 1.73, 14.0], [-17.17, 0.0, 15.22], [-15.94, 1.73, 16.45], [-17.17, 0.0, 17.68], [-13.49, 1.73, 6.64], [-14.72, 0.0, 7.87], [-13.49, 1.73, 9.09], [-14.72, 3.47, 10.32], [-13.49, 1.73, 11.55], [-14.72, 0.0, 12.77], [-13.49, 1.73, 14.0], [-14.72, 0.0, 15.22], [-13.49, 1.73, 16.45], [-14.72, 0.0, 17.68], [-11.04, 1.73, 6.64], [-12.26, 0.0, 7.87], [-11.04, 1.73, 9.09], [-12.26, 3.47, 10.32], [-11.04, 1.73, 11.55], [-12.26, 0.0, 12.77], [-11.04, 1.73, 14.0], [-12.26, 0.0, 15.22], [-11.04, 1.73, 16.45], [-12.26, 0.0, 17.68], [-8.59, 1.73, 6.64], [-9.81, 0.0, 7.87], [-8.59, 1.73, 9.09], [-9.81, 3.47, 10.32], [-8.59, 1.73, 11.55], [-9.81, 0.0, 12.77], [-8.59, 1.73, 14.0], [-9.81, 0.0, 15.22], [-8.59, 1.73, 16.45], [-9.81, 0.0, 17.68], [-6.13, 1.73, 6.64], [-7.36, 0.0, 7.87], [-6.13, 1.73, 9.09], [-7.36, 3.47, 10.32], [-6.13, 1.73, 11.55], [-7.36, 0.0, 12.77], [-6.13, 1.73, 14.0], [-7.36, 0.0, 15.22], [-6.13, 1.73, 16.45], [-7.36, 0.0, 17.68], [-3.68, 1.73, 6.64], [-4.91, 0.0, 7.87], [-3.68, 1.73, 9.09], [-4.91, 3.47, 10.32], [-3.68, 1.73, 11.55], [-4.91, 0.0, 12.77], [-3.68, 1.73, 14.0], [-4.91, 0.0, 15.22], [-3.68, 1.73, 16.45], [-4.91, 0.0, 17.68], [-1.23, 1.73, 6.64], [-2.45, 0.0, 7.87], [-1.23, 1.73, 9.09], [-2.45, 3.47, 10.32], [-1.23, 1.73, 11.55], [-2.45, 0.0, 12.77], [-1.23, 1.73, 14.0], [-2.45, 0.0, 15.22], [-1.23, 1.73, 16.45], [-2.45, 0.0, 17.68], [-18.4, 1.73, 6.64], [0.0, 0.0, 7.87], [-18.4, 1.73, 9.09], [0.0, 3.47, 10.32], [-18.4, 1.73, 11.55], [0.0, 0.0, 12.77], [-18.4, 1.73, 14.0], [0.0, 0.0, 15.22], [-18.4, 1.73, 16.45], [0.0, 0.0, 17.68], [-4.97, 2.58, 31.76], [-1.79, 0.85, 30.97], [-8.37, 0.85, 30.93], [-5.84, 0.84, 29.73], [-3.43, 2.58, 29.42], [-10.41, 0.85, 29.02], [-8.0, 2.58, 28.74], [-5.48, 2.58, 27.54], [-2.24, 0.85, 27.47], [-8.86, 0.84, 26.72], [-4.61, 0.88, 24.21], [-11.22, 0.79, 23.42], [-8.01, 2.5, 23.49], [-5.49, 2.59, 22.18], [-3.08, 0.95, 21.89], [-9.99, 2.48, 21.48], [-7.6, 0.78, 21.37], [-5.13, 0.83, 19.99], [-1.88, 2.75, 19.97], [-8.54, 1.89, 19.08], [-14.78, 0.85, 31.76], [-11.61, 2.58, 30.97], [-18.18, 2.58, 30.93], [-15.65, 2.58, 29.73], [-13.24, 0.85, 29.42], [-0.6, 2.58, 29.02], [-17.81, 0.84, 28.74], [-15.29, 0.85, 27.54], [-12.05, 2.58, 27.47], [-18.67, 2.58, 26.72], [-14.42, 2.62, 24.21], [-1.41, 2.7, 23.42], [-17.82, 0.99, 23.49], [-15.3, 0.91, 22.18], [-12.89, 2.55, 21.89], [-0.18, 1.01, 21.49], [-17.42, 2.72, 21.37], [-14.94, 2.66, 19.99], [-11.7, 0.74, 19.96], [-18.35, 1.58, 19.09]], "relaxed_positions_A": [[-15.94, 1.73, 6.64], [-17.17, 0.0, 7.87], [-15.94, 1.73, 9.09], [-17.17, 3.47, 10.32], [-15.94, 1.73, 11.55], [-17.17, -0.01, 12.77], [-15.94, 1.72, 13.99], [-17.16, -0.03, 15.22], [-15.93, 1.69, 16.45], [-17.13, -0.1, 17.65], [-13.49, 1.73, 6.64], [-14.72, 0.0, 7.87], [-13.49, 1.73, 9.09], [-14.72, 3.47, 10.32], [-13.49, 1.73, 11.55], [-14.72, -0.0, 12.77], [-13.49, 1.73, 13.99], [-14.72, -0.02, 15.23], [-13.49, 1.74, 16.46], [-14.7, -0.04, 17.63], [-11.04, 1.73, 6.64], [-12.26, 0.0, 7.87], [-11.04, 1.73, 9.09], [-12.26, 3.47, 10.32], [-11.04, 1.73, 11.55], [-12.27, 0.0, 12.77], [-11.04, 1.75, 13.99], [-12.27, 0.02, 15.23], [-11.06, 1.78, 16.44], [-12.27, 0.07, 17.64], [-8.59, 1.73, 6.64], [-9.81, 0.0, 7.87], [-8.59, 1.73, 9.09], [-9.81, 3.47, 10.32], [-8.59, 1.73, 11.55], [-9.82, 0.01, 12.77], [-8.59, 1.75, 13.98], [-9.82, 0.03, 15.21], [-8.59, 1.79, 16.4], [-9.86, 0.09, 17.63], [-6.13, 1.73, 6.64], [-7.36, 0.0, 7.87], [-6.13, 1.73, 9.09], [-7.36, 3.47, 10.32], [-6.13, 1.73, 11.55], [-7.36, 0.01, 12.77], [-6.13, 1.75, 13.99], [-7.35, 0.02, 15.21], [-6.12, 1.78, 16.45], [-7.32, 0.09, 17.65], [-3.68, 1.73, 6.64], [-4.91, 0.0, 7.87], [-3.68, 1.73, 9.09], [-4.91, 3.47, 10.32], [-3.68, 1.73, 11.55], [-4.9, 0.0, 12.77], [-3.68, 1.73, 13.99], [-4.91, 0.02, 15.23], [-3.68, 1.73, 16.46], [-4.89, 0.05, 17.64], [-1.23, 1.73, 6.64], [-2.45, 0.0, 7.87], [-1.23, 1.73, 9.09], [-2.45, 3.47, 10.32], [-1.23, 1.73, 11.55], [-2.46, -0.0, 12.77], [-1.23, 1.72, 13.99], [-2.46, -0.02, 15.23], [-1.25, 1.69, 16.44], [-2.45, -0.07, 17.63], [-18.4, 1.73, 6.64], [0.0, 0.0, 7.87], [-18.4, 1.73, 9.09], [0.0, 3.47, 10.32], [-18.4, 1.73, 11.55], [-0.0, -0.01, 12.77], [-18.4, 1.72, 13.98], [-0.01, -0.03, 15.21], [-18.4, 1.68, 16.4], [-0.05, -0.09, 17.63], [-4.98, 2.58, 31.81], [-1.8, 0.85, 31.02], [-8.37, 0.85, 30.98], [-5.84, 0.84, 29.78], [-3.44, 2.58, 29.47], [-10.42, 0.85, 29.07], [-8.01, 2.58, 28.79], [-5.49, 2.58, 27.58], [-2.25, 0.85, 27.52], [-8.86, 0.85, 26.77], [-4.62, 0.88, 24.26], [-11.22, 0.8, 23.46], [-7.99, 2.49, 23.52], [-5.47, 2.59, 22.2], [-3.08, 0.94, 21.93], [-9.99, 2.48, 21.53], [-7.61, 0.77, 21.39], [-5.12, 0.82, 20.03], [-1.88, 2.76, 20.0], [-8.52, 1.99, 19.1], [-14.79, 0.85, 31.81], [-11.61, 2.58, 31.02], [-18.19, 2.58, 30.98], [-15.66, 2.58, 29.78], [-13.25, 0.85, 29.47], [-0.61, 2.58, 29.07], [-17.82, 0.84, 28.79], [-15.3, 0.85, 27.58], [-12.06, 2.58, 27.52], [-18.67, 2.58, 26.77], [-14.43, 2.62, 24.26], [-1.41, 2.7, 23.46], [-17.8, 1.0, 23.52], [-15.28, 0.91, 22.2], [-12.89, 2.56, 21.93], [-0.18, 1.01, 21.54], [-17.43, 2.72, 21.39], [-14.93, 2.67, 20.03], [-11.69, 0.73, 20.0], [-18.33, 1.47, 19.11]], "largest_force_eV_per_A": 0.079}, "run_times": ["structure search with the learned potential PET-MAD and D3 (120 atoms): 128 s on 16 vCPUs (Intel Xeon).", "r²SCAN+rVV10 relaxation of a slab in our DFT code (120 atoms): 4,289 s on 60 vCPUs (Intel Xeon).", "r²SCAN+rVV10 single point of a slab in our DFT code (120 atoms): 921 s on 60 vCPUs (AMD EPYC).", "r²SCAN+rVV10 relaxation of a slab in our DFT code, 2 runs (40 to 80 atoms): 91 to 110 s each on 16 vCPUs (AMD EPYC).", "r²SCAN+rVV10 single point of a slab in our DFT code, 2 runs (40 to 80 atoms): 51 to 61 s each on 16 vCPUs (AMD EPYC).", "r²SCAN+rVV10 relaxation of a slab in our DFT code, with no result as it stopped with an error, 2 runs: 1,213 to 1,571 s each on 16 vCPUs (AMD EPYC)."]}